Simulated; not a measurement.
{"formula": "Ti6NbZn", "space_group": "P4/mmm", "property": "relaxed structure and formation energy", "method": {"name": "r²SCAN", "program": "dft", "known_error": "On alloys and other crystals with few anions or none in our tests, it missed measured formation enthalpies by 0.05 eV per atom and volumes by 1.5% on average. Its competing phases and elements may have used any of our builds. Put on one zero, their energies agreed within 0.13 meV per atom in nine of ten, but about one magnetic run in fifty ended in another state."}, "notes": ["A learned potential took the relaxation's first steps, and DFT finished it. No distortion of lower symmetry was looked for, except any that an order of spins or orbitals brings, so the crystal may be unstable against one.", "The hull is built from a list of measured and predicted phases of these elements, in the same method. Most of those were relaxed by a learned potential and then loosely by DFT, which in a few left the potential's cell as it was.", "In our tests the cohesive energies of 22 transition metals missed by 0.4 eV per atom on average, and a compound carries its elements' errors in proportion.", "The states at the Fermi level are averaged over about 0.1 eV.", "A label such as Ti1 counts that element's sites, in the structure's order.", "The formation energy is relative to ω-Ti (lower in r²SCAN than its usual form), bcc Nb and hcp Zn.", "Our list of phases has no other structure of this formula, so none was compared.", "r²SCAN can give a metal moments that are too large, or that the real one lacks, and can choose the wrong order."], "values": {"formation_energy_eV_per_atom": 0.001, "energy_above_hull_meV_per_atom": 69, "cohesive_energy_eV_per_atom": 4.5, "band_gap_eV": 0.0, "states_at_fermi_level_per_eV_per_atom": 1.15, "unenhanced_sommerfeld_coefficient_mJ_per_K2_per_mol_of_atoms": 2.71, "density_g_per_cm3": 5.45, "volume_Å3_per_atom": 16.95, "magnetic_order": "antiferromagnetic", "kind_of_order_is_decided_in_this_method": true, "net_moment_μB_per_formula_unit": 0.0, "dimensions_of_bonding": 3, "is_polar": false, "nearest_neighbours_Å": {"Ti–Nb": 2.86, "Ti–Ti": 2.86, "Ti–Zn": 2.86}, "neighbours": {"Ti1": "4 Nb at 2.86 Å and 8 Ti at 2.92 Å [cuboctahedron]", "Ti2": "4 Zn at 2.86 Å and 8 Ti at 2.87 Å [cuboctahedron]", "Ti3": "8 Ti (4 at 2.86, 2 at 2.87 and 2 at 2.92 Å), 2 Zn at 2.87 Å and 2 Nb at 2.92 Å [cuboctahedron]", "Nb": "12 Ti (4 at 2.86 and 8 at 2.92 Å) [cuboctahedron]", "Zn": "12 Ti (4 at 2.86 and 8 at 2.87 Å) [cuboctahedron]"}, "lowest_mixture_of_other_formulas": [{"formula": "Ti", "share_of_atoms": 0.5}, {"formula": "Ti2Zn", "space_group": "I4/mmm", "share_of_atoms": 0.375, "formation_energy_eV_per_atom": -0.18, "structure_is_from": "the Materials Project"}, {"formula": "Nb", "share_of_atoms": 0.125}], "energy_above_that_mixture_meV_per_atom": 69}, "structure": {"cell": {"a": 4.043, "c": 8.297}, "sites": [["Ti", "1a", 0, 0, 0], ["Ti", "1b", 0, 0, 0.5], ["Ti", "4i", 0, 0.5, 0.254], ["Nb", "1c", 0.5, 0.5, 0], ["Zn", "1d", 0.5, 0.5, 0.5]], "relaxed_in": "r²SCAN", "before_relaxation": {"source": "a calculated one from the Alexandria database", "space_group": "P4/mmm", "cell": {"a": 4.029, "c": 8.335}, "sites": [["Ti", "1a", 0, 0, 0], ["Ti", "1b", 0, 0, 0.5], ["Ti", "4i", 0, 0.5, 0.2562], ["Nb", "1c", 0.5, 0.5, 0], ["Zn", "1d", 0.5, 0.5, 0.5]]}}, "run_times": {"relaxation_and_ground_state": ["The learned potential PET-MAD, first guess at the structure, which DFT may not use (8 atoms): 11 s on 4 vCPUs (AMD EPYC).", "r²SCAN single point, 30 runs (8 atoms): from 14 s (294 k-points, light settings) to 79 s (384 k-points, spin-polarised, light settings) on 4 vCPUs (Intel Xeon), summing to 24 min.", "r²SCAN single point, 8 runs (spin-polarised): from 10 s (16 atoms, 192 k-points, light settings) to 2.9 min (16 atoms, 147 k-points, light settings) on 16 vCPUs, summing to 6.6 min.", "r²SCAN relaxation, 7 runs (spin-polarised): from 15 s (8 atoms, 294 k-points, 5 steps) to 2.4 min (16 atoms, 150 k-points, 5 steps) on 16 vCPUs (Intel Xeon), summing to 7.6 min.", "r²SCAN relaxation (8 atoms, 294 k-points, 6 steps): 34 s on 4 vCPUs (Intel Xeon).", "r²SCAN single point with band energies (16 atoms, 360 k-points, bands at 90 k-points, spin-polarised): 47 s on 16 vCPUs (Intel Xeon).", "Together these used 5.7 vCPU-hours."]}}